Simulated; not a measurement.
{"formula": "C4H6BCrF5N2", "space_group": "C2/c", "property": "orbital make-up of the electronic states", "method": {"name": "r²SCAN+rVV10, with Löwdin's projections of the states", "program": "our DFT code", "known_error": "In our tests on 61 crystals, our DFT code and VASP agreed within 0.05 eV on a centre and 1 point on a share nine times in ten, but another choice of orbitals often changes a share by 10 to 60% of itself, and typically moves a centre by 0.1 eV, or by 0.3 for an early metal's d and 0.7 for a metal's p."}, "notes": ["Our DFT code projects the states on free atoms' orbitals, made orthogonal by Löwdin's method, and our own script averages over energy, so counts and shares are approximate.", "The remaining notes are on the crystal's structure and ground state.", "Without a U, the gap in r²SCAN+rVV10 of a compound with moments on an open d shell can be several times too narrow.", "r²SCAN+rVV10 can choose the wrong magnetic order, or give one to a crystal that really has none."], "values": {"filled_shells": null, "shares_of_the_band_edges_percent": null}, "structure": {"cell": {"a": 11.542, "b": 9.941, "c": 7.103, "beta": 91.32}, "sites": [["Cr", "4a", 0, 0, 0], ["B", "4e", 0, 0.3082, 0.25], ["C", "8f", 0.1668, 0.3239, 0.7541], ["C", "8f", 0.2423, 0.1089, 0.1421], ["N", "8f", 0.1666, 0.0581, 0.061], ["H", "8f", 0.0928, 0.3092, 0.8444], ["H", "8f", 0.141, 0.3844, 0.6323], ["H", "8f", 0.1985, 0.2261, 0.7082], ["F", "4e", 0, 0.9201, 0.25], ["F", "8f", 0.0503, 0.2247, 0.3918], ["F", "8f", 0.0865, 0.3867, 0.1732]], "relaxed_in": "r²SCAN+rVV10", "starting_structure": "a calculated one from the Open Quantum Materials Database"}, "ground_state": {"method": "r²SCAN+rVV10", "program": "our DFT code", "energy_above_hull_meV_per_atom": 231, "magnetic_order": "antiferromagnetic"}, "notes_on_the_results": {"notes": ["A run for this analysis departs from the ground state's: the energy differs by over 25 meV per atom, a moment differs by 1.40 μB and the gap between the same k-points is 1.58 eV in place of 2.02. So one of the two isn't converged, or they are in different states. For that reason its figures, which follow, don't count as the crystal's values. Filled states per atom, of the shells that this analysis covers, with their centre, and in brackets their mean energies around the 10% and the 90% mark: Cr 3d, 4.4 electrons at −1.89 eV (−7.24 to −0.01); B 2p, 0.8 electrons at −8.99 eV (−9.28 to −7.78); C 2p, 2.7 electrons at −7.31 eV (−9.32 to −5.00); N 2p, 3.6 electrons at −6.25 eV (−8.69 to −4.93); H 1s, 0.6 electrons at −7.46 eV (−9.49 to −5.03); F 2p, 5.6 electrons at −6.70 eV (−9.43 to −5.07). Energies are from the valence-band top, and states are counted down to −12 eV. A shell may have gaps between its marks, and a little weight in a distant band can pull either one far out.", "A run for this analysis departs from the ground state's: the energy differs by over 25 meV per atom, a moment differs by 1.40 μB and the gap between the same k-points is 1.58 eV in place of 2.02. So one of the two isn't converged, or they are in different states. For that reason its figures, which follow, don't count as the crystal's values. States within 0.3 eV of the valence-band top: 84% Cr 3d, 8% C 2p, 2% F 2p, 1% H 1s, 1% N 2p and 4% in other orbitals. The highest filled state itself is 84% Cr 3d, 8% C 2p, 2% F 2p, 1% H 1s, 1% N 2p and 4% in other orbitals. States within 0.3 eV of the conduction-band bottom: 72% Cr 3d, 13% C 2p, 4% N 2p, 3% F 2p, 2% H 1s and 6% in other orbitals. The lowest empty state itself is 78% Cr 3d, 11% C 2p, 3% F 2p, 2% N 2p, 2% H 1s and 4% in other orbitals. The analysis covers only Cr 3d, B 2p, C 2p, N 2p, H 1s and F 2p, so any other shell, such as the s of Cr, counts among the other orbitals, however large its part."]}, "run_times": {"this_property": ["Our DFT code, r²SCAN+rVV10 single point with density of states, 2 runs (38 atoms, 8×8×8 k-mesh for the density of states, spin-polarised): 7.3 min (5×5×5 k-mesh) and 11 min (4×4×4 k-mesh) on 16 vCPUs (AMD EPYC)."]}}